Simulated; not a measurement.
{"material": "amorphous SiO₂/largely crystalline HfO₂ with an oxide layer of 75% Sr and 25% Al", "family": "dipole layers between amorphous silica and largely crystalline hafnia", "design": {"dopant": "Al", "codopant": "Sr", "share": 75}, "added_cations_1e14_per_cm2": {"Al": 1.81, "Sr": 5.44}, "method": "Learned potentials made this structure. NEP89 quenched the two films, and PET-MAD relaxed them, and then, with every mass set to 25 u, melted the middle of the stack at 5000 K, held it at 3200 K for 4.5 ps, cooled it to 1400 K in 9 ps and then to 100 K, and relaxed it. r²SCAN at 500 eV (PAW, Γ point, dipole correction) then relaxed it for up to 12 steps, towards 0.12 eV/Å. Atoms tagged 0 stayed where the potentials put them, and those tagged 2 moved as one body. The undoped stacks' and crystalline oxides' values were calculated beforehand in the DFT code, with the same PAW files. A threshold shift is the vacuum step of a blank, which is the same stack with a layer of HfO₂, less this stack's.", "check_against_measurements": "This method missed its check: for six elements, differences between mean shifts were 0.32 V off, where 0.25 was allowed and predicting no change gives 0.44. That supports a large change's direction, and not its size. The other quantities are unchecked. Measured with Al alone, in other stacks: +40 mV for each 10¹⁴/cm² (Suarez-Segovia et al., IEEE Electron Device Letters), and +0.12 V for 0.56 nm of its oxide (Zheng et al., IEEE Transactions on Electron Devices, 2022). Measured with Sr alone, in other stacks: the most negative of five caps of unknown dose (Kirsch et al., Applied Physics Letters, 2008), whose shifts were 0.25 to 0.6 V in size (Sivasubramani et al., VLSI Symposium 2007).", "limits": "There is no silicon channel, gate metal or fixed charge, and the layer was put at the interface by hand. The potentials have no explicit long-range electrostatics. PET-MAD's energies favour large dipoles more than r²SCAN's do, so it probably exaggerates differences between layers. The slab's free faces can set its gap. The melt's height is fixed by an assumed volume for each oxide, which the added thickness mostly repeats.", "note": "This is one small glass. Its step scatters from glass to glass by 0.6 to 1.2 V, depending on the layer, so only the mean of many is a prediction. A state's shares are as the DFT code divides it among the atoms, and another division would give other shares.", "zero_of_the_shifts": "The blank only adds HfO₂ to HfO₂, which should shift nothing, yet its vacuum step lies 0.26 ± 0.05 V from that of the stack with no layer, for an unknown cause. So the zero of these shifts is unsure by about that much, and those from the blank were mostly more negative than the measured ones.", "threshold_shift_of_all_cells_V": {"mean": -0.864, "standard_error": 0.083, "cells": 128, "mean_from_the_stack_with_no_layer": -0.599}, "r2SCAN": {"vacuum_step_hafnia_less_silica_eV": -1.362, "slab_gap_eV": 3.858, "highest_filled_state_shares": {"O": 0.95, "Si": 0.04, "Hf": 0.0, "Sr": 0.01, "Al": 0.0}, "lowest_empty_state_shares": {"O": 0.4, "Si": 0.0, "Hf": 0.6, "Sr": 0.0, "Al": 0.0}, "threshold_shift_V": 0.394, "largest_force_left_eV_per_angstrom": 0.094, "dopants": {"Al": {"effective_coordination_number": 4.38, "oxygen_bond_angstrom": 1.797, "share_of_its_oxygens_on_Si": 0.11, "share_of_its_oxygens_on_Hf": 0.89}, "Sr": {"effective_coordination_number": 5.12, "oxygen_bond_angstrom": 2.534, "share_of_its_oxygens_on_Si": 0.71, "share_of_its_oxygens_on_Hf": 0.43}}, "Si_O_Si_bridges": 41, "oxygens_on_one_Si": 14, "O_O_bonds": 0}, "structure_from_the_learned_potentials": {"cell_angstrom": [10.5, 10.5, 29.0], "elements": "O O O Si O O Si O O Si Si Si O O Si Si O Si O Si O Si Si Si O O Si O Si O O O Si Si O O Si O O Si O O Si O O O O O O O O O O Si O Si Si O O Si O O O O O O O O Si O O O O Hf Hf O O O O O O O O Hf Hf O O Hf O O O Hf O O O O Hf Hf O O O O Hf O Hf O O O Hf O Hf Hf O O O O O Hf Hf Hf O O O Hf Hf O O Hf O Hf O O O Hf O Hf O O O O Hf O Hf O Sr Al Sr Sr O Al O Sr Sr O O O O Sr O O O", "tags": "01101111001111000100001000001101110101111011110100001100111001111000101021211221222121121211111111222211122221221211122112212211122222112112221111111111111111111", "positions_angstrom": [[9.99, 1.163, 5.359], [6.832, 1.214, 10.877], [2.219, 0.325, 11.967], [6.334, 0.602, 7.149], [9.993, 8.461, 9.365], [7.084, 7.239, 12.506], [3.74, 6.62, 16.609], [0.7, 8.779, 11.52], [8.33, 4.993, 7.852], [7.31, 4.896, 9.116], [0.246, 1.868, 9.298], [4.398, 8.629, 9.861], [8.982, 9.552, 11.871], [10.166, 3.122, 10.137], [10.016, 8.405, 7.74], [2.273, 7.023, 6.969], [2.165, 5.665, 6.071], [6.713, 7.444, 10.971], [5.89, 4.426, 8.435], [10.462, 2.546, 6.148], [2.137, 4.033, 8.14], [7.879, 7.685, 5.926], [4.258, 3.926, 11.639], [8.198, 4.75, 6.235], [9.816, 9.944, 7.239], [5.176, 10.099, 6.597], [4.969, 8.501, 6.819], [7.59, 0.715, 6.131], [7.178, 2.823, 11.306], [7.234, 6.274, 9.966], [8.616, 7.689, 7.363], [7.756, 3.642, 10.035], [0.36, 4.063, 11.271], [9.994, 9.512, 10.64], [2.608, 6.528, 8.494], [10.026, 4.842, 12.369], [9.007, 10.452, 5.914], [3.902, 4.606, 13.046], [3.744, 4.755, 10.294], [6.5, 10.387, 10.018], [5.661, 10.072, 17.277], [3.49, 7.952, 6.375], [2.24, 9.202, 11.698], [7.105, 8.934, 10.418], [10.131, 0.481, 9.915], [5.532, 2.073, 16.654], [8.546, 9.016, 5.162], [1.25, 2.871, 12.089], [6.987, 0.029, 8.514], [0.841, 7.789, 7.018], [8.214, 6.169, 5.392], [1.482, 3.083, 5.788], [2.848, 8.762, 10.235], [4.666, 0.685, 16.66], [6.249, 7.796, 6.081], [5.566, 3.624, 7.036], [2.467, 5.114, 9.341], [4.906, 10.155, 10.172], [1.828, 1.744, 9.74], [2.477, 4.132, 6.556], [10.492, 2.224, 7.731], [2.635, 5.571, 15.974], [4.017, 0.592, 15.206], [3.728, 2.385, 11.506], [2.853, 8.501, 12.975], [5.664, 2.043, 7.349], [4.088, 3.887, 6.408], [4.992, 8.235, 8.408], [2.252, 1.799, 11.312], [6.736, 4.058, 5.988], [1.243, 5.14, 10.401], [9.41, 3.754, 5.805], [3.615, 0.399, 21.824], [9.082, 0.226, 19.642], [2.202, 5.655, 22.309], [8.023, 2.563, 12.623], [8.365, 1.036, 17.867], [8.823, 2.157, 23.788], [8.825, 9.153, 23.79], [2.606, 3.709, 17.942], [1.087, 0.406, 22.024], [6.338, 3.907, 22.024], [0.765, 9.156, 23.836], [6.36, 5.456, 18.373], [10.119, 0.405, 23.416], [0.318, 1.022, 19.33], [5.096, 5.707, 16.776], [2.203, 9.155, 22.309], [5.452, 1.297, 19.58], [8.824, 5.657, 23.791], [8.755, 0.792, 14.978], [9.105, 4.126, 19.678], [8.075, 2.176, 20.14], [9.487, 8.29, 15.514], [5.326, 3.69, 18.715], [2.451, 8.901, 20.111], [4.218, 7.497, 19.823], [6.712, 2.199, 18.348], [8.866, 7.4, 21.831], [3.573, 9.153, 23.782], [8.867, 0.401, 21.833], [0.764, 2.156, 23.837], [1.118, 7.32, 19.365], [5.004, 9.324, 19.775], [1.005, 4.755, 16.867], [6.339, 0.408, 22.023], [3.613, 3.903, 21.826], [1.085, 3.905, 22.021], [4.866, 7.405, 23.411], [7.627, 5.602, 20.171], [7.455, 9.156, 22.316], [2.201, 2.156, 22.308], [7.559, 9.252, 20.246], [6.012, 2.156, 23.837], [9.974, 5.342, 15.622], [3.198, 7.215, 18.074], [8.276, 6.469, 17.7], [4.866, 0.404, 23.409], [10.119, 3.905, 23.415], [1.338, 1.879, 17.868], [2.671, 2.175, 20.123], [1.088, 7.405, 22.023], [6.34, 7.407, 22.026], [3.59, 4.048, 19.65], [4.866, 3.905, 23.41], [6.013, 5.655, 23.838], [4.918, 5.652, 19.931], [9.243, 10.172, 16.444], [1.153, 2.945, 15.972], [7.453, 2.157, 22.316], [3.571, 2.154, 23.779], [3.573, 5.657, 23.78], [0.766, 5.654, 23.835], [10.118, 7.405, 23.415], [0.081, 3.613, 18.391], [8.516, 7.462, 19.514], [3.615, 7.401, 21.824], [6.176, 7.478, 18.792], [10.167, 8.711, 19.639], [8.864, 3.904, 21.833], [7.454, 5.656, 22.318], [6.013, 9.158, 23.837], [3.76, 0.4, 19.743], [7.784, 3.933, 18.141], [3.762, 3.407, 15.332], [6.449, 9.232, 18.633], [9.519, 7.198, 13.016], [9.741, 3.11, 14.254], [3.284, 0.792, 17.721], [9.524, 6.827, 16.514], [2.346, 5.785, 20.167], [4.596, 6.916, 13.396], [2.293, 9.488, 15.2], [5.856, 3.709, 11.613], [10.098, 6.016, 19.828], [8.214, 9.116, 18.005], [3.938, 7.805, 15.569], [7.454, 0.233, 13.184], [5.049, 7.527, 10.891], [0.608, 0.261, 16.733], [0.564, 6.834, 17.492]]}, "structure_after_r2SCAN": {"cell_angstrom": [10.5, 10.5, 29.0], "elements": "O O O Si O O Si O O Si Si Si O O Si Si O Si O Si O Si Si Si O O Si O Si O O O Si Si O O Si O O Si O O Si O O O O O O O O O O Si O Si Si O O Si O O O O O O O O Si O O O O Hf Hf O O O O O O O O Hf Hf O O Hf O O O Hf O O O O Hf Hf O O O O Hf O Hf O O O Hf O Hf Hf O O O O O Hf Hf Hf O O O Hf Hf O O Hf O Hf O O O Hf O Hf O O O O Hf O Hf O Sr Al Sr Sr O Al O Sr Sr O O O O Sr O O O", "tags": "01101111001111000100001000001101110101111011110100001100111001111000101021211221222121121211111111222211122221221211122112212211122222112112221111111111111111111", "positions_angstrom": [[9.99, 1.163, 5.359], [6.958, 1.208, 10.902], [2.284, 0.342, 11.989], [6.334, 0.602, 7.149], [10.003, 8.465, 9.36], [7.158, 7.169, 12.437], [4.66, 6.894, 16.238], [0.729, 8.843, 11.467], [8.33, 4.993, 7.852], [7.31, 4.896, 9.116], [0.241, 1.859, 9.282], [4.442, 8.67, 9.856], [8.973, 9.541, 11.848], [10.218, 3.153, 10.085], [10.016, 8.405, 7.74], [2.273, 7.023, 6.969], [2.165, 5.665, 6.071], [6.762, 7.447, 10.93], [5.89, 4.426, 8.435], [10.462, 2.546, 6.148], [2.137, 4.033, 8.14], [7.879, 7.685, 5.926], [4.313, 3.87, 11.532], [8.198, 4.75, 6.235], [9.816, 9.944, 7.239], [5.176, 10.099, 6.597], [4.969, 8.501, 6.819], [7.59, 0.715, 6.131], [7.275, 2.824, 11.316], [7.236, 6.295, 9.895], [8.616, 7.689, 7.363], [7.803, 3.662, 10.034], [0.416, 4.089, 11.206], [9.978, 9.538, 10.619], [2.608, 6.528, 8.494], [10.08, 4.859, 12.297], [9.007, 10.452, 5.914], [3.951, 4.538, 12.931], [3.811, 4.742, 10.219], [6.572, 10.395, 10.043], [6.63, 10.128, 16.829], [3.49, 7.952, 6.375], [2.271, 9.228, 11.62], [7.158, 8.918, 10.361], [10.067, 0.507, 9.896], [6.585, 2.138, 16.222], [8.546, 9.016, 5.162], [1.317, 2.888, 12.007], [6.987, 0.029, 8.514], [0.841, 7.789, 7.018], [8.214, 6.169, 5.392], [1.482, 3.083, 5.788], [2.878, 8.832, 10.152], [5.68, 0.774, 16.219], [6.249, 7.796, 6.081], [5.566, 3.624, 7.036], [2.511, 5.117, 9.314], [4.976, 10.172, 10.219], [1.818, 1.659, 9.7], [2.477, 4.132, 6.556], [10.492, 2.224, 7.731], [3.611, 5.803, 15.56], [5.159, 0.672, 14.704], [3.779, 2.346, 11.34], [2.951, 8.48, 12.832], [5.664, 2.043, 7.349], [4.088, 3.887, 6.408], [4.992, 8.235, 8.408], [2.291, 1.783, 11.249], [6.736, 4.058, 5.988], [1.312, 5.176, 10.39], [9.41, 3.754, 5.805], [4.633, 0.57, 21.389], [10.088, 0.404, 19.241], [3.22, 5.826, 21.874], [8.118, 2.642, 12.647], [9.297, 1.158, 17.493], [9.841, 2.328, 23.354], [9.843, 9.324, 23.355], [3.569, 3.89, 17.486], [2.105, 0.577, 21.589], [7.356, 4.078, 21.589], [1.784, 9.327, 23.401], [7.333, 5.639, 17.933], [11.137, 0.576, 22.981], [1.312, 1.207, 18.923], [6.046, 6.024, 16.381], [3.222, 9.326, 21.875], [6.386, 1.467, 19.127], [9.842, 5.828, 23.356], [9.41, 0.834, 14.652], [10.086, 4.313, 19.24], [9.05, 2.362, 19.722], [10.333, 8.408, 15.135], [6.262, 3.872, 18.168], [3.458, 9.094, 19.694], [5.24, 7.663, 19.422], [7.682, 2.373, 17.958], [9.885, 7.571, 21.397], [4.591, 9.324, 23.347], [9.885, 0.572, 21.398], [1.783, 2.327, 23.402], [2.114, 7.478, 18.94], [5.994, 9.507, 19.353], [1.942, 4.914, 16.351], [7.357, 0.579, 21.589], [4.632, 4.074, 21.391], [2.104, 4.076, 21.586], [5.885, 7.576, 22.976], [8.618, 5.758, 19.746], [8.473, 9.327, 21.882], [3.22, 2.327, 21.874], [8.566, 9.439, 19.822], [7.031, 2.327, 23.402], [10.842, 5.484, 15.255], [4.132, 7.403, 17.722], [9.242, 6.6, 17.319], [5.884, 0.575, 22.975], [11.137, 4.076, 22.98], [2.268, 2.083, 17.432], [3.667, 2.344, 19.666], [2.106, 7.576, 21.588], [7.358, 7.578, 21.591], [4.566, 4.218, 19.196], [5.885, 4.076, 22.975], [7.032, 5.826, 23.403], [5.914, 5.798, 19.492], [10.121, 10.27, 16.036], [2.084, 3.098, 15.542], [8.472, 2.328, 21.881], [4.59, 2.324, 23.345], [4.592, 5.828, 23.346], [1.785, 5.825, 23.401], [11.137, 7.576, 22.98], [1.043, 3.792, 17.931], [9.508, 7.631, 19.105], [4.634, 7.572, 21.39], [7.178, 7.641, 18.443], [11.166, 8.885, 19.183], [9.882, 4.075, 21.398], [8.472, 5.827, 21.883], [7.031, 9.329, 23.402], [4.7, 0.542, 19.296], [8.755, 4.094, 17.712], [4.742, 3.559, 15.09], [7.436, 9.387, 18.223], [9.674, 7.246, 12.876], [10.152, 3.162, 14.109], [4.264, 0.935, 17.207], [10.478, 6.98, 16.143], [3.347, 5.935, 19.744], [4.635, 6.829, 13.182], [3.13, 9.856, 14.81], [5.907, 3.647, 11.594], [11.094, 6.182, 19.405], [9.163, 9.215, 17.573], [4.731, 8.12, 15.235], [7.554, 0.348, 13.328], [5.092, 7.546, 10.855], [1.466, 0.49, 16.302], [1.528, 6.992, 17.072]]}, "run_times": ["melt and quench of 2 cells with the learned potential PET-MAD, 64 runs (161 atoms): 2,512 to 5,317 s each on 4 vCPUs (AMD EPYC, Intel Xeon).", "r²SCAN relaxation, 128 runs (161 atoms): 124 to 1,238 s each on 16 vCPUs (AMD EPYC, Intel Xeon).", "HSE06 single point, 4 runs (161 atoms): 548 to 778 s each on 16 vCPUs (AMD EPYC, Intel Xeon)."]}